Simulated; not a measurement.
{"formula": "CeRh2B2C", "space_group": "I4/mmm", "property": "magnetic ordering temperature, exchange couplings and magnons", "method": {"name": "r²SCAN linear response, with a classical Monte Carlo", "program": "The DFT code and UppASD 6.0.2"}, "notes": ["The spins are turned slightly, with all the electrons free to relax, and the energy is mapped on E = −Σ J e·e over pairs of unit vectors, so a positive J favours parallel spins.", "The response is on a k-mesh of 675 points, with 132 empty bands and a smearing of 0.1 eV.", "The Curie–Weiss temperature is much rougher than an ordering temperature, and can have the wrong sign where couplings compete.", "The remaining notes are on the crystal's structure and ground state.", "r²SCAN leaves the 4f electron of trivalent Ce at the Fermi level, which can make an insulator a metal. A partly filled 4f shell has several states in r²SCAN, and a calculation can end in one that is up to 0.1 eV per atom above the lowest.", "r²SCAN can give a metal moments that are too large, or that the real one lacks, and can choose the wrong order."], "caution": "Some of these results are doubtful; see the notes after them.", "values": {"neel_temperature_K": null}, "structure": {"cell": {"a": 3.843, "c": 10.17}, "sites": [["Ce", "2a", 0, 0, 0], ["Rh", "4d", 0, 0.5, 0.25], ["B", "4e", 0, 0, 0.3522], ["C", "2b", 0, 0, 0.5]], "relaxed_in": "r²SCAN", "starting_structure": "a measured one from the Crystallography Open Database"}, "ground_state": {"method": "r²SCAN", "program": "dft", "energy_above_hull_meV_per_atom": 0, "magnetic_order": "antiferromagnetic"}, "notes_on_the_results": {"notes": ["Because of the f moments of Ce, none of the figures below is given as a value.", "In this calculation it is a metal. Its spins are Ce 0.46 μB, with what they induce around them. Spin–orbit coupling is left out, and the functional describes the f moments of Ce badly, so what follows may be far from the truth.", "The chief couplings in meV, each with the first atom's number of such neighbours and how their spins lie: Ce–Ce −0.84 (4 at 3.84 Å, opposed), +1.50 (2 at 5.44 Å, parallel), +0.65 (2 at 5.44 Å, parallel), +0.78 (4 at 5.77 Å, parallel), −0.45 (4 at 5.77 Å, opposed), −0.38 (16 at 7.92 Å, half opposed), +0.15 (4 at 9.61 Å, parallel), +0.06 (4 at 9.61 Å, opposed), +0.42 (4 at 10.87 Å, parallel), −0.22 (8 at 10.87 Å, opposed).", "All of one atom's couplings add up to: Ce +13.5 meV. In such a sum each counts as positive where it favours this order. The model fades them out between 7 and 14 Å, and each sum is of the faded ones, though the chief couplings are given whole. Pairs that the crystal's symmetry relates have different couplings in this order, which no Heisenberg model on a rigid lattice would give. The couplings are therefore averaged for all but the magnons, and then add up to: Ce +9.15 meV. In the model, parallel spins lie 6.1 meV per spin above this order, with the structure held.", "In the model this order is stable against every small turn, so no spiral, canting or other order lies lower.", "In a classical Monte Carlo (UppASD) it orders at 26 K, against 35 K in mean field. Moments this small change their size as they turn, which the model leaves out, so the temperatures may be wrong by a factor of two or more. Couplings that oppose this order cancel 31% of those that favour it. The Monte Carlo's figure is sensitive to errors in that share. The Curie–Weiss temperature is −12 K.", "Magnons, by UppASD's linear spin-wave theory without anisotropy: their band is 82 meV wide, and long waves travel at 30 km/s in the fastest direction and 12 in the slowest. The higher magnons would be broadened by the electrons' spin flips."]}, "run_times": {"this_property": ["r²SCAN single point (12 atoms, 96 k-points, spin-polarised, light settings): 30 s on 4 vCPUs (AMD EPYC).", "r²SCAN single point with exchange couplings (12 atoms, 675 k-points, spin-polarised): 18 min on 16 vCPUs (AMD EPYC).", "UppASD, classical Heisenberg Monte Carlo temperature scan with the model's ground state and spin waves (2 spins and 150 couplings per cell, supercells of some thousands of spins): 22 s on 16 vCPUs (AMD EPYC).", "Together these used 4.9 vCPU-hours."]}}